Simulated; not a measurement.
{"material": "amorphous SiO₂/largely crystalline HfO₂ with an oxide layer of 50% Ca and 50% Pb", "family": "dipole layers between amorphous silica and largely crystalline hafnia", "design": {"dopant": "Ca", "codopant": "Pb", "share": 50}, "added_cations_1e14_per_cm2": {"Ca": 3.63, "Pb": 3.63}, "method": "Learned potentials made this structure. NEP89 quenched the two films, and PET-MAD relaxed them, and then, with every mass set to 25 u, melted the middle of the stack at 5000 K, held it at 3200 K for 4.5 ps, cooled it to 1400 K in 9 ps and then to 100 K, and relaxed it. r²SCAN at 500 eV (PAW, Γ point, dipole correction) then relaxed it for up to 12 steps, towards 0.12 eV/Å. Atoms tagged 0 stayed where the potentials put them, and those tagged 2 moved as one body. The undoped stacks' and crystalline oxides' values were calculated beforehand in the DFT code, with the same PAW files. A threshold shift is the vacuum step of a blank, which is the same stack with a layer of HfO₂, less this stack's.", "check_against_measurements": "This method missed its check: for six elements, differences between mean shifts were 0.32 V off, where 0.25 was allowed and predicting no change gives 0.44. That supports a large change's direction, and not its size. The other quantities are unchecked. No measured shift was compared for Ca. No measured shift was compared for Pb.", "limits": "There is no silicon channel, gate metal or fixed charge, and the layer was put at the interface by hand. The potentials have no explicit long-range electrostatics. PET-MAD's energies favour large dipoles more than r²SCAN's do, so it probably exaggerates differences between layers. The slab's free faces can set its gap. The melt's height is fixed by an assumed volume for each oxide, which the added thickness mostly repeats.", "note": "This is one small glass. Its step scatters from glass to glass by 0.6 to 1.2 V, depending on the layer, so only the mean of many is a prediction. A state's shares are as the DFT code divides it among the atoms, and another division would give other shares.", "zero_of_the_shifts": "The blank only adds HfO₂ to HfO₂, which should shift nothing, yet its vacuum step lies 0.26 ± 0.05 V from that of the stack with no layer, for an unknown cause. So the zero of these shifts is unsure by about that much, and those from the blank were mostly more negative than the measured ones.", "threshold_shift_of_all_cells_V": {"mean": -0.841, "standard_error": 0.073, "cells": 128, "mean_from_the_stack_with_no_layer": -0.576}, "r2SCAN": {"vacuum_step_hafnia_less_silica_eV": -0.511, "slab_gap_eV": 3.311, "highest_filled_state_shares": {"Si": 0.01, "O": 0.8, "Hf": 0.02, "Ca": 0.01, "Pb": 0.16}, "lowest_empty_state_shares": {"Si": 0.01, "O": 0.38, "Hf": 0.03, "Ca": 0.06, "Pb": 0.53}, "threshold_shift_V": -1.581, "largest_force_left_eV_per_angstrom": 0.777, "dopants": {"Ca": {"effective_coordination_number": 4.89, "oxygen_bond_angstrom": 2.334, "share_of_its_oxygens_on_Si": 0.53, "share_of_its_oxygens_on_Hf": 0.53}, "Pb": {"effective_coordination_number": 2.81, "oxygen_bond_angstrom": 2.255, "share_of_its_oxygens_on_Si": 0.22, "share_of_its_oxygens_on_Hf": 0.78}}, "Si_O_Si_bridges": 44, "oxygens_on_one_Si": 8, "O_O_bonds": 0}, "structure_from_the_learned_potentials": {"cell_angstrom": [10.5, 10.5, 29.0], "elements": "Si O Si Si Si O O O O Si O O Si O O O O O Si O O Si O O Si Si O Si O Si O O O O Si O O Si O Si O O O Si Si O Si Si Si O Si O O O Si O O O O O O O O Si O O O O O Si O O O Hf Hf Hf Hf Hf Hf O Hf O Hf O O O O O Hf Hf O O O O Hf O O O Hf O O O O O Hf O O O O Hf Hf Hf Hf O O O O O O O O Hf O Hf O O O Hf O O O O Hf O O O O Hf O Hf O O Hf O O Ca Ca O Ca Pb O O Pb O Pb O O Ca O Pb", "tags": "1111011000111011111000110010011000100100011110010011110001100100001101111212212111112121222112222111121212112122121122111121122111221122222212221111111111111111", "positions_angstrom": [[8.272, 8.784, 11.98], [8.996, 10.218, 12.292], [5.436, 8.632, 11.048], [2.339, 7.429, 9.578], [8.864, 7.868, 6.384], [10.126, 2.158, 11.989], [1.621, 6.338, 10.584], [5.533, 2.681, 6.721], [7.373, 4.471, 6.081], [2.384, 2.802, 8.937], [3.1, 0.218, 12.165], [9.244, 4.015, 10.396], [4.877, 4.889, 11.85], [10.433, 10.126, 8.612], [4.742, 9.865, 10.274], [8.962, 1.104, 9.932], [8.675, 8.304, 10.446], [3.365, 1.735, 9.703], [7.713, 7.535, 9.385], [9.747, 3.645, 5.432], [7.304, 3.575, 8.525], [9.928, 2.061, 5.812], [4.441, 7.846, 11.976], [0.737, 0.09, 11.033], [4.35, 5.27, 8.841], [6.373, 3.944, 7.232], [2.386, 8.775, 10.46], [0.784, 9.171, 7.6], [3.167, 4.187, 8.722], [1.804, 5.703, 12.096], [0.755, 4.425, 12.047], [6.188, 0.344, 5.702], [8.029, 0.079, 7.548], [1.421, 7.861, 8.285], [0.11, 3.369, 11.034], [2.064, 2.247, 7.473], [4.922, 0.519, 8.055], [5.931, 2.125, 12.04], [10.311, 8.581, 6.463], [8.949, 4.845, 6.214], [3.718, 6.763, 8.92], [1.429, 6.423, 13.464], [8.7, 7.608, 12.996], [8.505, 4.542, 9.051], [4.726, 0.825, 9.646], [1.906, 10.106, 6.917], [2.13, 1.106, 6.34], [9.798, 0.709, 11.299], [5.07, 1.144, 6.555], [5.334, 5.141, 7.572], [3.753, 0.79, 13.521], [6.699, 9.129, 11.984], [5.913, 1.594, 10.492], [7.932, 5.927, 9.693], [7.746, 10.481, 5.942], [3.649, 1.097, 5.756], [9.071, 6.394, 5.709], [5.142, 5.044, 10.236], [4.828, 3.292, 12.102], [9.815, 1.931, 7.441], [0.899, 1.515, 5.342], [5.343, 1.029, 13.144], [9.45, 4.824, 7.771], [9.256, 0.728, 8.38], [8.181, 7.773, 7.869], [7.981, 8.925, 5.502], [3.366, 5.317, 12.281], [7.332, 2.631, 12.702], [8.751, 1.072, 5.225], [1.908, 9.701, 11.716], [6.197, 7.834, 9.788], [1.046, 2.977, 9.806], [1.698, 6.266, 20.01], [7.002, 9.14, 23.346], [5.197, 7.556, 18.328], [8.752, 6.556, 22.247], [5.249, 1.304, 22.244], [3.449, 4.846, 19.534], [5.25, 6.553, 22.248], [6.951, 6.177, 18.035], [6.943, 5.008, 19.72], [8.482, 3.783, 19.272], [8.913, 2.161, 18.088], [8.65, 2.49, 16.11], [1.749, 10.435, 23.716], [8.735, 1.045, 20.104], [0.005, 5.147, 21.768], [3.483, 6.324, 18.106], [0.001, 9.143, 23.347], [1.75, 6.554, 22.252], [10.497, 10.396, 21.763], [1.713, 3.739, 19.941], [7.113, 1.09, 18.033], [3.498, 10.392, 21.76], [0.001, 3.89, 23.349], [7.002, 2.417, 21.957], [1.748, 2.741, 23.772], [5.264, 6.371, 20.071], [8.81, 7.581, 18.376], [8.572, 7.616, 16.15], [8.772, 6.272, 20.057], [8.752, 7.992, 23.774], [3.57, 8.846, 17.895], [5.25, 10.433, 23.717], [7.008, 10.277, 19.625], [0.002, 7.673, 21.957], [0.136, 3.45, 17.997], [5.232, 0.977, 20.114], [8.748, 10.433, 23.721], [3.556, 10.116, 19.69], [8.752, 1.305, 22.246], [3.501, 9.14, 23.345], [10.459, 10.086, 19.694], [1.75, 7.994, 23.775], [5.264, 8.986, 19.787], [10.44, 8.728, 18.128], [7.002, 10.39, 21.761], [3.5, 7.666, 21.959], [7.016, 8.823, 18.024], [8.684, 8.997, 19.88], [5.539, 7.591, 16.085], [2.693, 10.102, 16.402], [0.0, 2.424, 21.954], [1.732, 2.243, 18.435], [0.01, 6.244, 18.05], [7.002, 7.667, 21.958], [8.748, 5.182, 23.718], [1.702, 7.549, 18.279], [1.788, 1.016, 20.113], [1.72, 8.38, 16.168], [5.251, 2.741, 23.771], [3.497, 5.14, 21.765], [0.017, 4.871, 19.535], [5.337, 3.886, 19.571], [6.998, 5.141, 21.763], [3.5, 2.418, 21.957], [5.248, 5.182, 23.721], [3.499, 3.889, 23.348], [8.752, 2.741, 23.774], [1.748, 1.306, 22.243], [3.024, 2.104, 14.037], [5.251, 7.992, 23.772], [7.001, 3.888, 23.346], [1.75, 5.184, 23.728], [1.803, 8.972, 19.756], [8.109, 5.513, 12.102], [0.073, 7.906, 14.476], [3.79, 10.13, 14.73], [3.366, 7.765, 13.863], [6.865, 2.543, 14.915], [3.375, 0.789, 18.029], [1.591, 1.256, 16.317], [1.195, 2.845, 14.894], [3.262, 3.492, 17.98], [7.021, 9.3, 15.863], [6.074, 5.523, 12.705], [1.463, 8.992, 13.071], [5.128, 2.206, 18.213], [10.47, 0.908, 18.225], [7.051, 6.034, 15.75]]}, "structure_after_r2SCAN": {"cell_angstrom": [10.5, 10.5, 29.0], "elements": "Si O Si Si Si O O O O Si O O Si O O O O O Si O O Si O O Si Si O Si O Si O O O O Si O O Si O Si O O O Si Si O Si Si Si O Si O O O Si O O O O O O O O Si O O O O O Si O O O Hf Hf Hf Hf Hf Hf O Hf O Hf O O O O O Hf Hf O O O O Hf O O O Hf O O O O O Hf O O O O Hf Hf Hf Hf O O O O O O O O Hf O Hf O O O Hf O O O O Hf O O O O Hf O Hf O O Hf O O Ca Ca O Ca Pb O O Pb O Pb O O Ca O Pb", "tags": "1111011000111011111000110010011000100100011110010011110001100100001101111212212111112121222112222111121212112122121122111121122111221122222212221111111111111111", "positions_angstrom": [[8.315, 8.715, 11.875], [9.086, 10.116, 12.285], [5.468, 8.631, 11.04], [2.372, 7.499, 9.576], [8.864, 7.868, 6.384], [10.108, 2.138, 11.962], [1.618, 6.445, 10.578], [5.533, 2.681, 6.721], [7.373, 4.471, 6.081], [2.384, 2.802, 8.937], [3.131, 0.502, 12.173], [9.231, 3.979, 10.35], [4.781, 4.848, 11.825], [10.433, 10.126, 8.612], [4.856, 9.973, 10.376], [8.953, 1.055, 9.943], [8.676, 8.413, 10.306], [3.352, 1.721, 9.691], [7.702, 7.537, 9.363], [9.747, 3.645, 5.432], [7.304, 3.575, 8.525], [9.928, 2.061, 5.812], [4.422, 7.823, 11.885], [0.806, 0.141, 11.005], [4.35, 5.27, 8.841], [6.373, 3.944, 7.232], [2.489, 8.896, 10.394], [0.784, 9.171, 7.6], [3.167, 4.187, 8.722], [1.727, 5.741, 12.05], [0.68, 4.472, 11.996], [6.188, 0.344, 5.702], [8.029, 0.079, 7.548], [1.421, 7.861, 8.285], [0.086, 3.353, 11.024], [2.064, 2.247, 7.473], [4.922, 0.519, 8.055], [5.989, 2.215, 11.806], [10.311, 8.581, 6.463], [8.949, 4.845, 6.214], [3.718, 6.763, 8.92], [1.386, 6.496, 13.393], [8.736, 7.426, 12.732], [8.497, 4.552, 9.039], [4.736, 0.863, 9.612], [1.906, 10.106, 6.917], [2.13, 1.106, 6.34], [9.837, 0.677, 11.295], [5.07, 1.144, 6.555], [5.334, 5.141, 7.572], [4.102, 0.754, 13.45], [6.74, 9.028, 12.016], [5.952, 1.749, 10.259], [7.922, 5.934, 9.697], [7.746, 10.481, 5.942], [3.649, 1.097, 5.756], [9.071, 6.394, 5.709], [5.135, 5.036, 10.238], [4.742, 3.228, 12.023], [9.815, 1.931, 7.441], [0.899, 1.515, 5.342], [5.625, 0.997, 12.872], [9.45, 4.824, 7.771], [9.256, 0.728, 8.38], [8.181, 7.773, 7.869], [7.981, 8.925, 5.502], [3.266, 5.244, 12.243], [7.326, 2.913, 12.361], [8.751, 1.072, 5.225], [2.044, 9.838, 11.681], [6.187, 7.857, 9.753], [1.052, 2.98, 9.808], [1.454, 6.28, 19.381], [6.726, 9.153, 22.7], [4.968, 7.604, 17.706], [8.476, 6.569, 21.602], [4.973, 1.318, 21.599], [3.194, 4.912, 18.847], [4.973, 6.567, 21.603], [6.735, 6.233, 17.445], [6.664, 5.014, 19.072], [8.176, 3.805, 18.671], [8.648, 2.194, 17.502], [8.407, 2.63, 15.583], [1.472, 10.448, 23.07], [8.478, 1.069, 19.45], [-0.272, 5.161, 21.122], [3.21, 6.378, 17.434], [-0.275, 9.156, 22.701], [1.473, 6.568, 21.606], [10.221, 10.41, 21.117], [1.54, 3.765, 19.273], [6.838, 1.098, 17.368], [3.222, 10.405, 21.115], [-0.275, 3.904, 22.703], [6.725, 2.43, 21.311], [1.472, 2.754, 23.127], [4.948, 6.354, 19.424], [8.539, 7.636, 17.786], [8.386, 7.786, 15.623], [8.512, 6.281, 19.434], [8.476, 8.005, 23.128], [3.447, 8.947, 17.277], [4.973, 10.446, 23.072], [6.732, 10.309, 18.99], [-0.275, 7.686, 21.311], [-0.159, 3.49, 17.465], [4.956, 1.022, 19.434], [8.472, 10.447, 23.076], [3.338, 10.132, 19.072], [8.475, 1.318, 21.601], [3.225, 9.154, 22.7], [10.204, 10.124, 19.056], [1.474, 8.008, 23.13], [5.025, 8.985, 19.24], [10.179, 8.766, 17.532], [6.726, 10.404, 21.116], [3.223, 7.68, 21.314], [6.723, 8.864, 17.435], [8.418, 9.036, 19.269], [5.342, 7.562, 15.484], [2.493, 10.228, 15.794], [-0.276, 2.438, 21.308], [1.408, 2.247, 17.842], [-0.234, 6.289, 17.435], [6.725, 7.68, 21.312], [8.471, 5.196, 23.073], [1.438, 7.614, 17.672], [1.476, 1.03, 19.499], [1.564, 8.462, 15.727], [4.974, 2.754, 23.125], [3.22, 5.153, 21.12], [-0.244, 4.925, 18.919], [5.034, 3.923, 18.729], [6.722, 5.154, 21.117], [3.223, 2.431, 21.312], [4.972, 5.195, 23.075], [3.223, 3.902, 22.703], [8.476, 2.755, 23.129], [1.471, 1.32, 21.597], [3.816, 1.954, 14.487], [4.974, 8.005, 23.126], [6.724, 3.902, 22.701], [1.474, 5.197, 23.082], [1.572, 9.01, 19.124], [8.014, 5.292, 12.057], [-0.035, 8.026, 14.191], [4.018, 9.941, 14.46], [3.412, 7.672, 13.835], [6.591, 3.003, 14.585], [3.05, 0.848, 17.456], [1.436, 1.405, 15.596], [2.094, 3.344, 14.906], [2.878, 3.553, 17.084], [6.775, 9.464, 15.273], [5.929, 5.483, 12.735], [1.641, 9.105, 13.028], [4.826, 2.201, 17.426], [10.239, 0.933, 17.549], [6.981, 6.157, 15.14]]}, "run_times": ["melt and quench of 2 cells with the learned potential PET-MAD, 64 runs (160 atoms): 2,418 to 5,605 s each on 4 vCPUs (AMD EPYC, Intel Xeon).", "r²SCAN relaxation, 128 runs (160 atoms): 101 to 1,026 s each on 16 vCPUs (AMD EPYC, Intel Xeon).", "HSE06 single point, 4 runs (160 atoms): 413 to 654 s each on 16 vCPUs (AMD EPYC)."]}